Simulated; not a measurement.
{"material": "amorphous Dy₁O₀.₉₁N₀.₃₉ on 4H-SiC", "family": "amorphous insulators on GaN and silicon carbide", "design": {"channel": "4H-SiC", "host": "Dy", "guest": null, "share": 0.4, "nitrogen": 0.3}, "what": "one periodic stack of amorphous Dy₁O₀.₉₁N₀.₃₉ and 4H-SiC(0001), with two interfaces", "formula": "Dy41C120H24N19O45Si120", "method": "Quenched from the melt with the learned potential PET-MAD, and partly relaxed in r²SCAN (our DFT code) with the channel's inner planes held. The barriers use this stack's line-up, HSE06 edges for the channel, and dielectric-dependent PBE0 edges for the vibrating glass. The channel is two mirrored halves, whose backs are capped with hydrogen and face each other across a gap.", "check_against_measurements": {"summary": "Barriers for holes were compared with 18 photoemission values from three groups, mostly of simple oxides on GaN. A change of insulator within one group's values was 0.63 eV off, against 1.03 eV for predicting no change, but among the metal oxides alone it was hardly better than predicting no change. Barriers for electrons failed the same check (1.6 eV off, no better than no change), and oxynitrides, the interface's own dipole and the other properties are unchecked.", "properties": {"barrier for holes": {"bar": "missed, with an error in a change of 0.63 eV, where 0.5 was allowed and predicting no change gives 1.03", "least_change_taken_as_resolved": "0.65 eV"}}, "failed": {"barrier for electrons": "an error in a change of 1.63 eV, against a bar of 0.50 and 1.60 for predicting no change"}}, "known_limit": "Against 12 measured cases on GaN and SiC, ten of this method's conduction edges were within about 0.8 eV, as often high as low. MgO's was about 3 eV too low, and that of an oxide of Al and Ti 1.5 eV too high. So a change in the barrier for electrons between insulators was no better than predicting none. Where our DFT code holds a lanthanide's 4f shell in the core, it uses pslibrary's PAW files with an added f projector. That projector was set by agreement with VASP, so a repeat in VASP isn't wholly independent.", "caveats": ["The learned potential treated Dy as Y. DFT has Dy with its 4f shell in the core, so the edges leave out any 4f levels.", "By our own rule, a cell is partly crystallised if its cations' strongest Bragg peak is over half a perfect crystal's. Glassy ones have 0.15 to 0.4 of it, and some lie between.", "The hybrid's gaps of these glasses can miss those of real films by about 2 eV either way. Silica's is 9.9 eV against a measured 8.9 (Afanas'ev and Stesmans, 2000), and MgO's barriers on GaN are 2.3 eV for holes and 0.1 for electrons, against a measured 1.2 and 2.8 (Supardan and colleagues, 2019)."], "quench_ps": 13.8, "partly_crystallised": false, "strongest_bragg_peak_of_the_cations": 0.292, "barriers_ev": {"electrons": 0.502, "holes": -0.417}, "r2scan_gap_at_one_k_point_ev": 0.564, "largest_force_left_ev_angstrom": 0.1, "structure_from_learned_potential": {"lattice_angstrom": [[9.228, 5.328, 0.0], [-9.228, 5.328, 0.0], [0.0, 0.0, 47.473]], "sites_fractional": [["Si", 0.9976, 0.5038, 0.5785], ["Si", 0.1658, 0.8352, 0.5758], ["Si", 0.9994, 0.0045, 0.569], ["Si", 0.1611, 0.3345, 0.5816], ["Si", 0.3323, 0.6743, 0.5811], ["Si", 0.3314, 0.1619, 0.5781], ["Si", 0.497, 0.5018, 0.5781], ["Si", 0.6683, 0.84, 0.5778], ["Si", 0.498, 0.0014, 0.5769], ["Si", 0.6662, 0.3384, 0.5782], ["Si", 0.8296, 0.6707, 0.5772], ["Si", 0.8281, 0.1739, 0.5782], ["C", 0.1648, 0.6673, 0.5642], ["C", 0.3322, 0.0008, 0.5629], ["C", 0.1678, 0.171, 0.5647], ["C", 0.3288, 0.502, 0.5662], ["C", 0.4999, 0.8357, 0.5643], ["C", 0.4964, 0.3335, 0.5649], ["C", 0.6633, 0.6695, 0.5641], ["C", 0.8335, 0.007, 0.5638], ["C", 0.6634, 0.1702, 0.5637], ["C", 0.8322, 0.5041, 0.5641], ["C", 0.998, 0.8362, 0.5633], ["C", 0.9982, 0.3362, 0.5652], ["Si", 0.1669, 0.6667, 0.5247], ["Si", 0.3334, 0.9998, 0.5238], ["Si", 0.1681, 0.169, 0.524], ["Si", 0.3319, 0.5008, 0.5257], ["Si", 0.4992, 0.8326, 0.5248], ["Si", 0.4996, 0.3333, 0.5249], ["Si", 0.665, 0.6663, 0.5245], ["Si", 0.8325, 0.0012, 0.5235], ["Si", 0.6662, 0.1677, 0.5244], ["Si", 0.833, 0.5002, 0.5246], ["Si", 0.0, 0.8328, 0.5233], ["Si", 0.0002, 0.3346, 0.5252], ["C", 0.1667, 0.5, 0.5111], ["C", 0.3333, 0.8333, 0.5111], ["C", 0.1667, 1.0, 0.5111], ["C", 0.3333, 0.3333, 0.5111], ["C", 0.5, 0.6667, 0.5111], ["C", 0.5, 0.1667, 0.5111], ["C", 0.6667, 0.5, 0.5111], ["C", 0.8333, 0.8333, 0.5111], ["C", 0.6667, 1.0, 0.5111], ["C", 0.8333, 0.3333, 0.5111], ["C", 0.0, 0.6667, 0.5111], ["C", 0.0, 0.1667, 0.5111], ["Si", 0.1667, 0.5, 0.4712], ["Si", 0.3333, 0.8333, 0.4712], ["Si", 0.1667, 1.0, 0.4712], ["Si", 0.3333, 0.3333, 0.4712], ["Si", 0.5, 0.6667, 0.4712], ["Si", 0.5, 0.1667, 0.4712], ["Si", 0.6667, 0.5, 0.4712], ["Si", 0.8333, 0.8333, 0.4712], ["Si", 0.6667, 1.0, 0.4712], ["Si", 0.8333, 0.3333, 0.4712], ["Si", 0.0, 0.6667, 0.4712], ["Si", 0.0, 0.1667, 0.4712], ["C", 0.1667, 0.6667, 0.4579], ["C", 0.3333, 0.0, 0.4579], ["C", 0.1667, 0.1667, 0.4579], ["C", 0.3333, 0.5, 0.4579], ["C", 0.5, 0.8333, 0.4579], ["C", 0.5, 0.3333, 0.4579], ["C", 0.6667, 0.6667, 0.4579], ["C", 0.8333, 0.0, 0.4579], ["C", 0.6667, 0.1667, 0.4579], ["C", 0.8333, 0.5, 0.4579], ["C", 0.0, 0.8333, 0.4579], ["C", 0.0, 0.3333, 0.4579], ["Si", 0.1667, 0.6667, 0.4181], ["Si", 0.3333, 0.0, 0.4181], ["Si", 0.1667, 0.1667, 0.4181], ["Si", 0.3333, 0.5, 0.4181], ["Si", 0.5, 0.8333, 0.4181], ["Si", 0.5, 0.3333, 0.4181], ["Si", 0.6667, 0.6667, 0.4181], ["Si", 0.8333, 0.0, 0.4181], ["Si", 0.6667, 0.1667, 0.4181], ["Si", 0.8333, 0.5, 0.4181], ["Si", 0.0, 0.8333, 0.4181], ["Si", 0.0, 0.3333, 0.4181], ["C", 1.0, 0.5, 0.405], ["C", 0.1667, 0.8333, 0.405], ["C", 0.0, 0.0, 0.405], ["C", 0.1667, 0.3333, 0.405], ["C", 0.3333, 0.6667, 0.405], ["C", 0.3333, 0.1667, 0.405], ["C", 0.5, 0.5, 0.405], ["C", 0.6667, 0.8333, 0.405], ["C", 0.5, 1.0, 0.405], ["C", 0.6667, 0.3333, 0.405], ["C", 0.8333, 0.6667, 0.405], ["C", 0.8333, 0.1667, 0.405], ["Si", 1.0, 0.5, 0.3651], ["Si", 0.1667, 0.8333, 0.3651], ["Si", 0.0, 0.0, 0.3651], ["Si", 0.1667, 0.3333, 0.3651], ["Si", 0.3333, 0.6667, 0.3651], ["Si", 0.3333, 0.1667, 0.3651], ["Si", 0.5, 0.5, 0.3651], ["Si", 0.6667, 0.8333, 0.3651], ["Si", 0.5, 1.0, 0.3651], ["Si", 0.6667, 0.3333, 0.3651], ["Si", 0.8333, 0.6667, 0.3651], ["Si", 0.8333, 0.1667, 0.3651], ["C", 0.1667, 0.6667, 0.3518], ["C", 0.3333, 0.0, 0.3518], ["C", 0.1667, 0.1667, 0.3518], ["C", 0.3333, 0.5, 0.3518], ["C", 0.5, 0.8333, 0.3518], ["C", 0.5, 0.3333, 0.3518], ["C", 0.6667, 0.6667, 0.3518], ["C", 0.8333, 0.0, 0.3518], ["C", 0.6667, 0.1667, 0.3518], ["C", 0.8333, 0.5, 0.3518], ["C", 0.0, 0.8333, 0.3518], ["C", 0.0, 0.3333, 0.3518], ["H", 0.1667, 0.6667, 0.3293], ["H", 0.3333, 0.0, 0.3293], ["H", 0.1667, 0.1667, 0.3293], ["H", 0.3333, 0.5, 0.3293], ["H", 0.5, 0.8333, 0.3293], ["H", 0.5, 0.3333, 0.3293], ["H", 0.6667, 0.6667, 0.3293], ["H", 0.8333, 0.0, 0.3293], ["H", 0.6667, 0.1667, 0.3293], ["H", 0.8333, 0.5, 0.3293], ["H", 0.0, 0.8333, 0.3293], ["H", 0.0, 0.3333, 0.3293], ["Si", 0.0008, 0.5053, 0.9969], ["Si", 0.1652, 0.8346, 0.0088], ["Si", 0.0149, 0.0087, 0.9999], ["Si", 0.1667, 0.3423, 0.9972], ["Si", 0.3401, 0.6729, 0.0016], ["Si", 0.3374, 0.1759, 0.9999], ["Si", 0.4999, 0.4996, 0.9999], ["Si", 0.6689, 0.8416, 0.9975], ["Si", 0.4959, 0.0028, 0.9994], ["Si", 0.671, 0.3401, 0.9974], ["Si", 0.8298, 0.6748, 0.997], ["Si", 0.8335, 0.1679, 0.9987], ["C", 0.1684, 0.6684, 0.0136], ["C", 0.3314, 0.0041, 0.0138], ["C", 0.1726, 0.1781, 0.0131], ["C", 0.334, 0.5021, 0.0132], ["C", 0.5038, 0.8416, 0.0135], ["C", 0.5046, 0.3365, 0.0136], ["C", 0.6643, 0.6713, 0.0126], ["C", 0.8406, 0.0038, 0.012], ["C", 0.666, 0.1691, 0.0119], ["C", 0.8353, 0.5075, 0.0115], ["C", 0.9991, 0.8354, 0.0139], ["C", 0.9988, 0.3373, 0.0121], ["Si", 0.1667, 0.6654, 0.0538], ["Si", 0.334, 0.0016, 0.054], ["Si", 0.1677, 0.17, 0.0526], ["Si", 0.3335, 0.5002, 0.0528], ["Si", 0.5012, 0.8344, 0.0529], ["Si", 0.5014, 0.3344, 0.0528], ["Si", 0.6661, 0.6672, 0.0522], ["Si", 0.8346, 0.0008, 0.0521], ["Si", 0.6671, 0.1675, 0.0521], ["Si", 0.8331, 0.5008, 0.0517], ["Si", 0.9983, 0.833, 0.0539], ["Si", 0.9993, 0.3337, 0.052], ["C", 0.1667, 0.5, 0.0662], ["C", 0.3333, 0.8333, 0.0662], ["C", 0.1667, 1.0, 0.0662], ["C", 0.3333, 0.3333, 0.0662], ["C", 0.5, 0.6667, 0.0662], ["C", 0.5, 0.1667, 0.0662], ["C", 0.6667, 0.5, 0.0662], ["C", 0.8333, 0.8333, 0.0662], ["C", 0.6667, 1.0, 0.0662], ["C", 0.8333, 0.3333, 0.0662], ["C", 0.0, 0.6667, 0.0662], ["C", 0.0, 0.1667, 0.0662], ["Si", 0.1667, 0.5, 0.1061], ["Si", 0.3333, 0.8333, 0.1061], ["Si", 0.1667, 1.0, 0.1061], ["Si", 0.3333, 0.3333, 0.1061], ["Si", 0.5, 0.6667, 0.1061], ["Si", 0.5, 0.1667, 0.1061], ["Si", 0.6667, 0.5, 0.1061], ["Si", 0.8333, 0.8333, 0.1061], ["Si", 0.6667, 1.0, 0.1061], ["Si", 0.8333, 0.3333, 0.1061], ["Si", 0.0, 0.6667, 0.1061], ["Si", 0.0, 0.1667, 0.1061], ["C", 0.1667, 0.6667, 0.1194], ["C", 0.3333, 0.0, 0.1194], ["C", 0.1667, 0.1667, 0.1194], ["C", 0.3333, 0.5, 0.1194], ["C", 0.5, 0.8333, 0.1194], ["C", 0.5, 0.3333, 0.1194], ["C", 0.6667, 0.6667, 0.1194], ["C", 0.8333, 0.0, 0.1194], ["C", 0.6667, 0.1667, 0.1194], ["C", 0.8333, 0.5, 0.1194], ["C", 0.0, 0.8333, 0.1194], ["C", 0.0, 0.3333, 0.1194], ["Si", 0.1667, 0.6667, 0.1591], ["Si", 0.3333, 0.0, 0.1591], ["Si", 0.1667, 0.1667, 0.1591], ["Si", 0.3333, 0.5, 0.1591], ["Si", 0.5, 0.8333, 0.1591], ["Si", 0.5, 0.3333, 0.1591], ["Si", 0.6667, 0.6667, 0.1591], ["Si", 0.8333, 0.0, 0.1591], ["Si", 0.6667, 0.1667, 0.1591], ["Si", 0.8333, 0.5, 0.1591], ["Si", 0.0, 0.8333, 0.1591], ["Si", 0.0, 0.3333, 0.1591], ["C", 1.0, 0.5, 0.1723], ["C", 0.1667, 0.8333, 0.1723], ["C", 0.0, 0.0, 0.1723], ["C", 0.1667, 0.3333, 0.1723], ["C", 0.3333, 0.6667, 0.1723], ["C", 0.3333, 0.1667, 0.1723], ["C", 0.5, 0.5, 0.1723], ["C", 0.6667, 0.8333, 0.1723], ["C", 0.5, 1.0, 0.1723], ["C", 0.6667, 0.3333, 0.1723], ["C", 0.8333, 0.6667, 0.1723], ["C", 0.8333, 0.1667, 0.1723], ["Si", 1.0, 0.5, 0.2122], ["Si", 0.1667, 0.8333, 0.2122], ["Si", 0.0, 0.0, 0.2122], ["Si", 0.1667, 0.3333, 0.2122], ["Si", 0.3333, 0.6667, 0.2122], ["Si", 0.3333, 0.1667, 0.2122], ["Si", 0.5, 0.5, 0.2122], ["Si", 0.6667, 0.8333, 0.2122], ["Si", 0.5, 1.0, 0.2122], ["Si", 0.6667, 0.3333, 0.2122], ["Si", 0.8333, 0.6667, 0.2122], ["Si", 0.8333, 0.1667, 0.2122], ["C", 0.1667, 0.6667, 0.2254], ["C", 0.3333, 0.0, 0.2254], ["C", 0.1667, 0.1667, 0.2254], ["C", 0.3333, 0.5, 0.2254], ["C", 0.5, 0.8333, 0.2254], ["C", 0.5, 0.3333, 0.2254], ["C", 0.6667, 0.6667, 0.2254], ["C", 0.8333, 0.0, 0.2254], ["C", 0.6667, 0.1667, 0.2254], ["C", 0.8333, 0.5, 0.2254], ["C", 0.0, 0.8333, 0.2254], ["C", 0.0, 0.3333, 0.2254], ["H", 0.1667, 0.6667, 0.248], ["H", 0.3333, 0.0, 0.248], ["H", 0.1667, 0.1667, 0.248], ["H", 0.3333, 0.5, 0.248], ["H", 0.5, 0.8333, 0.248], ["H", 0.5, 0.3333, 0.248], ["H", 0.6667, 0.6667, 0.248], ["H", 0.8333, 0.0, 0.248], ["H", 0.6667, 0.1667, 0.248], ["H", 0.8333, 0.5, 0.248], ["H", 0.0, 0.8333, 0.248], ["H", 0.0, 0.3333, 0.248], ["O", 0.0612, 0.0102, 0.9672], ["Dy", 0.4735, 0.616, 0.8753], ["Dy", 0.9732, 0.3085, 0.9326], ["O", 0.1409, 0.8653, 0.7894], ["N", 0.6119, 0.8026, 0.7275], ["O", 0.6725, 0.5234, 0.9101], ["Dy", 0.0157, 0.6708, 0.7106], ["O", 0.2409, 0.4553, 0.7341], ["Dy", 0.8801, 0.5791, 0.934], ["O", 0.7416, 0.0816, 0.6692], ["O", 0.7107, 0.6866, 0.6683], ["N", 0.7167, 0.8501, 0.9004], ["N", 0.6039, 0.1654, 0.729], ["Dy", 0.5432, 0.6924, 0.6391], ["O", 0.7691, 0.9087, 0.7865], ["O", 0.0788, 0.6727, 0.6642], ["O", 0.8833, 0.7632, 0.7246], ["Dy", 0.2776, 0.8636, 0.6357], ["N", 0.1286, 0.5723, 0.7919], ["O", 0.3511, 0.1733, 0.9663], ["N", 0.02, 0.5225, 0.9616], ["O", 0.3647, 0.682, 0.8457], ["O", 0.6758, 0.3478, 0.9629], ["Dy", 0.8216, 0.0674, 0.8772], ["Dy", 0.2447, 0.9768, 0.9374], ["N", 0.7145, 0.38, 0.6731], ["O", 0.0122, 0.0472, 0.6777], ["N", 0.3319, 0.1451, 0.9058], ["O", 0.0171, 0.149, 0.9083], ["N", 0.0221, 0.8196, 0.9093], ["Dy", 0.3804, 0.6683, 0.7113], ["O", 0.321, 0.1428, 0.612], ["Dy", 0.5704, 0.4516, 0.823], ["Dy", 0.8553, 0.3943, 0.8691], ["Dy", 0.5818, 0.4753, 0.6925], ["O", 0.4676, 0.9975, 0.9656], ["O", 0.9796, 0.0113, 0.8518], ["Dy", 0.6104, 0.6634, 0.9378], ["N", 0.1487, 0.3152, 0.6174], ["Dy", 0.8464, 0.5472, 0.6406], ["Dy", 0.3946, 0.1048, 0.7077], ["O", 0.391, 0.5674, 0.9173], ["O", 0.498, 0.5912, 0.7904], ["O", 0.5805, 0.4806, 0.7388], ["Dy", 0.713, 0.7089, 0.7597], ["Dy", 0.1954, 0.458, 0.826], ["Dy", 0.6852, 0.027, 0.7527], ["Dy", 0.6799, 0.354, 0.7595], ["O", 0.3482, 0.3982, 0.8537], ["Dy", 0.3734, 0.4052, 0.7629], ["O", 0.0532, 0.5255, 0.9042], ["O", 0.6737, 0.3474, 0.6123], ["O", 0.6899, 0.863, 0.6111], ["Dy", 0.6247, 0.0099, 0.9353], ["O", 0.9817, 0.3034, 0.8473], ["N", 0.7711, 0.2088, 0.9041], ["N", 0.3332, 0.6927, 0.6168], ["N", 0.662, 0.8591, 0.9622], ["Dy", 0.2227, 0.1008, 0.7842], ["N", 0.9607, 0.6408, 0.8539], ["O", 0.4981, 0.5012, 0.6129], ["O", 0.1636, 0.3575, 0.9633], ["O", 0.9138, 0.17, 0.7304], ["O", 0.8242, 0.16, 0.9641], ["Dy", 0.163, 0.5099, 0.646], ["O", 0.6512, 0.673, 0.8443], ["Dy", 0.9104, 0.1172, 0.8122], ["O", 0.6666, 0.3328, 0.8421], ["O", 0.2481, 0.1576, 0.7401], ["Dy", 0.2493, 0.6172, 0.9413], ["Dy", 0.8593, 0.7762, 0.8703], ["O", 0.4103, 0.0106, 0.6671], ["Dy", 0.339, 0.3127, 0.6397], ["N", 0.1403, 0.2696, 0.7923], ["Dy", 0.1515, 0.7371, 0.8839], ["Dy", 0.0227, 0.372, 0.7617], ["Dy", 0.1472, 0.2398, 0.7055], ["Dy", 0.6217, 0.1613, 0.643], ["O", 0.7616, 0.5617, 0.7891], ["N", 0.3706, 0.5587, 0.6711], ["O", 0.9969, 0.5092, 0.6128], ["Dy", 0.5009, 0.3225, 0.9334], ["O", 0.4897, 0.4804, 0.9659], ["O", 0.4946, 0.924, 0.7887], ["O", 0.0275, 0.3257, 0.6749], ["O", 0.485, 0.0031, 0.6108], ["Dy", 0.5702, 0.7994, 0.8161], ["Dy", 0.191, 0.1821, 0.8787], ["Dy", 0.9096, 0.9293, 0.9339], ["O", 0.3149, 0.8217, 0.9198], ["O", 0.2417, 0.7723, 0.726], ["Dy", 0.8125, 0.2695, 0.7003], ["O", 0.8379, 0.6887, 0.6105], ["N", 0.8289, 0.705, 0.9623], ["Dy", 0.9388, 0.1423, 0.6453], ["N", 0.7898, 0.2273, 0.7852], ["O", 0.8093, 0.1709, 0.6119], ["O", 0.6931, 0.0204, 0.8369], ["Dy", 0.6016, 0.1446, 0.8146], ["Dy", 0.2758, 0.7857, 0.7725], ["Dy", 0.806, 0.8761, 0.6967], ["N", 0.4638, 0.2588, 0.7909], ["O", 0.9111, 0.4633, 0.7326], ["N", 0.3653, 0.2758, 0.6848], ["Dy", 0.977, 0.6488, 0.8076]]}, "structure_after_r2scan": {"lattice_angstrom": [[9.228, 5.328, 0.0], [-9.228, 5.328, 0.0], [0.0, 0.0, 47.473]], "sites_fractional": [["Si", 0.9973, 0.4962, 0.5785], ["Si", 0.1671, 0.8316, 0.5685], ["Si", 0.0017, 0.0033, 0.5692], ["Si", 0.1626, 0.3275, 0.5813], ["Si", 0.3379, 0.6676, 0.5818], ["Si", 0.3308, 0.1599, 0.5781], ["Si", 0.499, 0.497, 0.5784], ["Si", 0.6705, 0.8345, 0.5785], ["Si", 0.5, 0.9965, 0.5772], ["Si", 0.6668, 0.3332, 0.5792], ["Si", 0.8335, 0.666, 0.5779], ["Si", 0.8309, 0.1696, 0.5785], ["C", 0.1671, 0.6642, 0.5652], ["C", 0.334, 0.9981, 0.5629], ["C", 0.1695, 0.1674, 0.5637], ["C", 0.3312, 0.4979, 0.5662], ["C", 0.5019, 0.8316, 0.5648], ["C", 0.4981, 0.3295, 0.5652], ["C", 0.6668, 0.6655, 0.5647], ["C", 0.8342, 0.0024, 0.564], ["C", 0.6645, 0.166, 0.5644], ["C", 0.8331, 0.4994, 0.5645], ["C", 0.9997, 0.8338, 0.563], ["C", 0.9999, 0.3322, 0.5649], ["Si", 0.1675, 0.6655, 0.5241], ["Si", 0.3345, 0.0005, 0.5232], ["Si", 0.168, 0.1685, 0.5237], ["Si", 0.3329, 0.5001, 0.5259], ["Si", 0.5003, 0.8318, 0.5252], ["Si", 0.4999, 0.3329, 0.5252], ["Si", 0.6653, 0.6652, 0.525], ["Si", 0.8329, 0.001, 0.5237], ["Si", 0.6668, 0.1672, 0.5249], ["Si", 0.832, 0.4985, 0.5249], ["Si", 0.9991, 0.8327, 0.5224], ["Si", 0.9998, 0.3333, 0.5253], ["C", 0.1667, 0.5, 0.5111], ["C", 0.3333, 0.8333, 0.5111], ["C", 0.1667, 1.0, 0.5111], ["C", 0.3333, 0.3333, 0.5111], ["C", 0.5, 0.6667, 0.5111], ["C", 0.5, 0.1667, 0.5111], ["C", 0.6667, 0.5, 0.5111], ["C", 0.8333, 0.8333, 0.5111], ["C", 0.6667, 1.0, 0.5111], ["C", 0.8333, 0.3333, 0.5111], ["C", 0.0, 0.6667, 0.5111], ["C", 0.0, 0.1667, 0.5111], ["Si", 0.1667, 0.5, 0.4712], ["Si", 0.3333, 0.8333, 0.4712], ["Si", 0.1667, 1.0, 0.4712], ["Si", 0.3333, 0.3333, 0.4712], ["Si", 0.5, 0.6667, 0.4712], ["Si", 0.5, 0.1667, 0.4712], ["Si", 0.6667, 0.5, 0.4712], ["Si", 0.8333, 0.8333, 0.4712], ["Si", 0.6667, 1.0, 0.4712], ["Si", 0.8333, 0.3333, 0.4712], ["Si", 0.0, 0.6667, 0.4712], ["Si", 0.0, 0.1667, 0.4712], ["C", 0.1667, 0.6667, 0.4579], ["C", 0.3333, 0.0, 0.4579], ["C", 0.1667, 0.1667, 0.4579], ["C", 0.3333, 0.5, 0.4579], ["C", 0.5, 0.8333, 0.4579], ["C", 0.5, 0.3333, 0.4579], ["C", 0.6667, 0.6667, 0.4579], ["C", 0.8333, 0.0, 0.4579], ["C", 0.6667, 0.1667, 0.4579], ["C", 0.8333, 0.5, 0.4579], ["C", 0.0, 0.8333, 0.4579], ["C", 0.0, 0.3333, 0.4579], ["Si", 0.1667, 0.6667, 0.4181], ["Si", 0.3333, 0.0, 0.4181], ["Si", 0.1667, 0.1667, 0.4181], ["Si", 0.3333, 0.5, 0.4181], ["Si", 0.5, 0.8333, 0.4181], ["Si", 0.5, 0.3333, 0.4181], ["Si", 0.6667, 0.6667, 0.4181], ["Si", 0.8333, 0.0, 0.4181], ["Si", 0.6667, 0.1667, 0.4181], ["Si", 0.8333, 0.5, 0.4181], ["Si", 0.0, 0.8333, 0.4181], ["Si", 0.0, 0.3333, 0.4181], ["C", 1.0, 0.5, 0.405], ["C", 0.1667, 0.8333, 0.405], ["C", 0.0, 0.0, 0.405], ["C", 0.1667, 0.3333, 0.405], ["C", 0.3333, 0.6667, 0.405], ["C", 0.3333, 0.1667, 0.405], ["C", 0.5, 0.5, 0.405], ["C", 0.6667, 0.8333, 0.405], ["C", 0.5, 1.0, 0.405], ["C", 0.6667, 0.3333, 0.405], ["C", 0.8333, 0.6667, 0.405], ["C", 0.8333, 0.1667, 0.405], ["Si", 1.0, 0.5, 0.3651], ["Si", 0.1667, 0.8333, 0.3651], ["Si", 0.0, 0.0, 0.3651], ["Si", 0.1667, 0.3333, 0.3651], ["Si", 0.3333, 0.6667, 0.3651], ["Si", 0.3333, 0.1667, 0.3651], ["Si", 0.5, 0.5, 0.3651], ["Si", 0.6667, 0.8333, 0.3651], ["Si", 0.5, 1.0, 0.3651], ["Si", 0.6667, 0.3333, 0.3651], ["Si", 0.8333, 0.6667, 0.3651], ["Si", 0.8333, 0.1667, 0.3651], ["C", 0.1667, 0.6667, 0.3518], ["C", 0.3333, 0.0, 0.3518], ["C", 0.1667, 0.1667, 0.3518], ["C", 0.3333, 0.5, 0.3518], ["C", 0.5, 0.8333, 0.3518], ["C", 0.5, 0.3333, 0.3518], ["C", 0.6667, 0.6667, 0.3518], ["C", 0.8333, 0.0, 0.3518], ["C", 0.6667, 0.1667, 0.3518], ["C", 0.8333, 0.5, 0.3518], ["C", 0.0, 0.8333, 0.3518], ["C", 0.0, 0.3333, 0.3518], ["H", 0.1667, 0.6667, 0.3293], ["H", 0.3333, 0.0, 0.3293], ["H", 0.1667, 0.1667, 0.3293], ["H", 0.3333, 0.5, 0.3293], ["H", 0.5, 0.8333, 0.3293], ["H", 0.5, 0.3333, 0.3293], ["H", 0.6667, 0.6667, 0.3293], ["H", 0.8333, 0.0, 0.3293], ["H", 0.6667, 0.1667, 0.3293], ["H", 0.8333, 0.5, 0.3293], ["H", 0.0, 0.8333, 0.3293], ["H", 0.0, 0.3333, 0.3293], ["Si", 0.0076, 0.503, 0.9975], ["Si", 0.1645, 0.8339, 0.0075], ["Si", 0.9994, 0.0092, 0.9986], ["Si", 0.1651, 0.3331, 0.9986], ["Si", 0.3358, 0.6696, 0.0081], ["Si", 0.3304, 0.1645, 0.9989], ["Si", 0.5013, 0.4965, 0.0002], ["Si", 0.6627, 0.8304, 0.9973], ["Si", 0.4975, 0.001, 0.9996], ["Si", 0.6682, 0.3353, 0.9974], ["Si", 0.8328, 0.6679, 0.9964], ["Si", 0.8291, 0.1638, 0.9985], ["C", 0.1672, 0.6682, 0.015], ["C", 0.3325, 0.0002, 0.0138], ["C", 0.168, 0.1696, 0.0129], ["C", 0.333, 0.5, 0.0131], ["C", 0.5012, 0.8371, 0.0137], ["C", 0.4994, 0.3297, 0.0129], ["C", 0.6665, 0.6662, 0.0124], ["C", 0.8298, 0.9984, 0.0126], ["C", 0.6646, 0.1671, 0.0122], ["C", 0.8367, 0.5022, 0.0112], ["C", 0.9981, 0.8367, 0.0119], ["C", 0.9985, 0.3319, 0.0122], ["Si", 0.166, 0.6663, 0.0549], ["Si", 0.3338, 0.0009, 0.0538], ["Si", 0.1664, 0.1675, 0.0524], ["Si", 0.3334, 0.4994, 0.0536], ["Si", 0.5015, 0.8347, 0.0537], ["Si", 0.5006, 0.3328, 0.0524], ["Si", 0.6674, 0.6663, 0.052], ["Si", 0.8327, 0.9997, 0.0521], ["Si", 0.6668, 0.1673, 0.0521], ["Si", 0.8329, 0.4994, 0.0515], ["Si", 0.9987, 0.8341, 0.053], ["Si", 0.9984, 0.3319, 0.052], ["C", 0.1667, 0.5, 0.0662], ["C", 0.3333, 0.8333, 0.0662], ["C", 0.1667, 1.0, 0.0662], ["C", 0.3333, 0.3333, 0.0662], ["C", 0.5, 0.6667, 0.0662], ["C", 0.5, 0.1667, 0.0662], ["C", 0.6667, 0.5, 0.0662], ["C", 0.8333, 0.8333, 0.0662], ["C", 0.6667, 1.0, 0.0662], ["C", 0.8333, 0.3333, 0.0662], ["C", 0.0, 0.6667, 0.0662], ["C", 0.0, 0.1667, 0.0662], ["Si", 0.1667, 0.5, 0.1061], ["Si", 0.3333, 0.8333, 0.1061], ["Si", 0.1667, 1.0, 0.1061], ["Si", 0.3333, 0.3333, 0.1061], ["Si", 0.5, 0.6667, 0.1061], ["Si", 0.5, 0.1667, 0.1061], ["Si", 0.6667, 0.5, 0.1061], ["Si", 0.8333, 0.8333, 0.1061], ["Si", 0.6667, 1.0, 0.1061], ["Si", 0.8333, 0.3333, 0.1061], ["Si", 0.0, 0.6667, 0.1061], ["Si", 0.0, 0.1667, 0.1061], ["C", 0.1667, 0.6667, 0.1194], ["C", 0.3333, 0.0, 0.1194], ["C", 0.1667, 0.1667, 0.1194], ["C", 0.3333, 0.5, 0.1194], ["C", 0.5, 0.8333, 0.1194], ["C", 0.5, 0.3333, 0.1194], ["C", 0.6667, 0.6667, 0.1194], ["C", 0.8333, 0.0, 0.1194], ["C", 0.6667, 0.1667, 0.1194], ["C", 0.8333, 0.5, 0.1194], ["C", 0.0, 0.8333, 0.1194], ["C", 0.0, 0.3333, 0.1194], ["Si", 0.1667, 0.6667, 0.1591], ["Si", 0.3333, 0.0, 0.1591], ["Si", 0.1667, 0.1667, 0.1591], ["Si", 0.3333, 0.5, 0.1591], ["Si", 0.5, 0.8333, 0.1591], ["Si", 0.5, 0.3333, 0.1591], ["Si", 0.6667, 0.6667, 0.1591], ["Si", 0.8333, 0.0, 0.1591], ["Si", 0.6667, 0.1667, 0.1591], ["Si", 0.8333, 0.5, 0.1591], ["Si", 0.0, 0.8333, 0.1591], ["Si", 0.0, 0.3333, 0.1591], ["C", 1.0, 0.5, 0.1723], ["C", 0.1667, 0.8333, 0.1723], ["C", 0.0, 0.0, 0.1723], ["C", 0.1667, 0.3333, 0.1723], ["C", 0.3333, 0.6667, 0.1723], ["C", 0.3333, 0.1667, 0.1723], ["C", 0.5, 0.5, 0.1723], ["C", 0.6667, 0.8333, 0.1723], ["C", 0.5, 1.0, 0.1723], ["C", 0.6667, 0.3333, 0.1723], ["C", 0.8333, 0.6667, 0.1723], ["C", 0.8333, 0.1667, 0.1723], ["Si", 1.0, 0.5, 0.2122], ["Si", 0.1667, 0.8333, 0.2122], ["Si", 0.0, 0.0, 0.2122], ["Si", 0.1667, 0.3333, 0.2122], ["Si", 0.3333, 0.6667, 0.2122], ["Si", 0.3333, 0.1667, 0.2122], ["Si", 0.5, 0.5, 0.2122], ["Si", 0.6667, 0.8333, 0.2122], ["Si", 0.5, 1.0, 0.2122], ["Si", 0.6667, 0.3333, 0.2122], ["Si", 0.8333, 0.6667, 0.2122], ["Si", 0.8333, 0.1667, 0.2122], ["C", 0.1667, 0.6667, 0.2254], ["C", 0.3333, 0.0, 0.2254], ["C", 0.1667, 0.1667, 0.2254], ["C", 0.3333, 0.5, 0.2254], ["C", 0.5, 0.8333, 0.2254], ["C", 0.5, 0.3333, 0.2254], ["C", 0.6667, 0.6667, 0.2254], ["C", 0.8333, 0.0, 0.2254], ["C", 0.6667, 0.1667, 0.2254], ["C", 0.8333, 0.5, 0.2254], ["C", 0.0, 0.8333, 0.2254], ["C", 0.0, 0.3333, 0.2254], ["H", 0.1667, 0.6667, 0.248], ["H", 0.3333, 0.0, 0.248], ["H", 0.1667, 0.1667, 0.248], ["H", 0.3333, 0.5, 0.248], ["H", 0.5, 0.8333, 0.248], ["H", 0.5, 0.3333, 0.248], ["H", 0.6667, 0.6667, 0.248], ["H", 0.8333, 0.0, 0.248], ["H", 0.6667, 0.1667, 0.248], ["H", 0.8333, 0.5, 0.248], ["H", 0.0, 0.8333, 0.248], ["H", 0.0, 0.3333, 0.248], ["O", 0.0036, 0.0319, 0.965], ["Dy", 0.4908, 0.5108, 0.8738], ["Dy", 0.9966, 0.2308, 0.9319], ["O", 0.1605, 0.7848, 0.7896], ["N", 0.6217, 0.7159, 0.7259], ["O", 0.6778, 0.4821, 0.909], ["Dy", 0.0174, 0.5839, 0.7097], ["O", 0.2486, 0.3675, 0.7332], ["Dy", 0.882, 0.5306, 0.9364], ["O", 0.7476, 0.0429, 0.6652], ["O", 0.7189, 0.6331, 0.666], ["N", 0.7746, 0.802, 0.9009], ["N", 0.621, 0.0888, 0.7281], ["Dy", 0.5502, 0.6752, 0.641], ["O", 0.7854, 0.8236, 0.7854], ["O", 0.0869, 0.641, 0.664], ["O", 0.8912, 0.6824, 0.7227], ["Dy", 0.2836, 0.8376, 0.6376], ["N", 0.1424, 0.4886, 0.792], ["O", 0.3263, 0.139, 0.9652], ["N", 0.0591, 0.5361, 0.9636], ["O", 0.3908, 0.5915, 0.845], ["O", 0.6698, 0.3421, 0.9629], ["Dy", 0.8485, 0.0028, 0.8756], ["Dy", 0.287, 0.9306, 0.9345], ["N", 0.7594, 0.3528, 0.6752], ["O", 0.015, 0.9864, 0.6733], ["N", 0.3627, 0.1043, 0.9054], ["O", 0.0552, 0.0984, 0.9041], ["N", 0.0587, 0.7589, 0.9093], ["Dy", 0.3827, 0.5829, 0.7116], ["O", 0.3137, 0.1327, 0.6116], ["Dy", 0.5945, 0.3709, 0.8205], ["Dy", 0.8798, 0.3201, 0.867], ["Dy", 0.6087, 0.4263, 0.6931], ["O", 0.4785, 0.9913, 0.9655], ["O", 0.9989, 0.9301, 0.8502], ["Dy", 0.6359, 0.6508, 0.9362], ["N", 0.1495, 0.2966, 0.6165], ["Dy", 0.8536, 0.5327, 0.6414], ["Dy", 0.4176, 0.0579, 0.7075], ["O", 0.4093, 0.488, 0.9161], ["O", 0.5163, 0.5077, 0.7892], ["O", 0.596, 0.3952, 0.7387], ["Dy", 0.725, 0.6262, 0.7591], ["Dy", 0.2141, 0.3744, 0.8246], ["Dy", 0.6964, 0.9441, 0.7509], ["Dy", 0.6985, 0.2743, 0.7589], ["O", 0.3661, 0.3085, 0.851], ["Dy", 0.387, 0.3216, 0.7616], ["O", 0.0981, 0.4598, 0.9068], ["O", 0.6759, 0.3383, 0.6135], ["O", 0.693, 0.8506, 0.6119], ["Dy", 0.6348, 0.99, 0.9353], ["O", 0.0039, 0.2257, 0.846], ["N", 0.8042, 0.1487, 0.9027], ["N", 0.336, 0.6758, 0.6175], ["N", 0.6363, 0.8237, 0.9624], ["Dy", 0.2406, 0.0198, 0.7825], ["N", 0.9872, 0.5667, 0.855], ["O", 0.503, 0.4935, 0.613], ["O", 0.1768, 0.3461, 0.9646], ["O", 0.9189, 0.0744, 0.7266], ["O", 0.8177, 0.1555, 0.9641], ["Dy", 0.158, 0.4753, 0.6455], ["O", 0.6744, 0.5929, 0.8438], ["Dy", 0.9265, 0.0295, 0.8102], ["O", 0.6968, 0.2557, 0.8391], ["O", 0.2597, 0.0771, 0.7379], ["Dy", 0.2687, 0.5568, 0.9397], ["Dy", 0.8775, 0.7017, 0.8699], ["O", 0.4295, 0.9599, 0.6678], ["Dy", 0.3471, 0.3064, 0.6413], ["N", 0.1577, 0.1862, 0.791], ["Dy", 0.1742, 0.6648, 0.8845], ["Dy", 0.038, 0.2925, 0.7618], ["Dy", 0.1501, 0.1628, 0.704], ["Dy", 0.6365, 0.1417, 0.643], ["O", 0.7825, 0.4831, 0.7886], ["N", 0.3674, 0.5157, 0.6676], ["O", 0.0025, 0.5001, 0.6125], ["Dy", 0.4791, 0.306, 0.9336], ["O", 0.4883, 0.4792, 0.9666], ["O", 0.5107, 0.838, 0.7877], ["O", 0.0463, 0.27, 0.6745], ["O", 0.4781, 0.9933, 0.6109], ["Dy", 0.5867, 0.7145, 0.8159], ["Dy", 0.2116, 0.1037, 0.8741], ["Dy", 0.9626, 0.8859, 0.93], ["O", 0.3587, 0.7784, 0.9193], ["O", 0.2407, 0.6706, 0.7264], ["Dy", 0.8265, 0.2006, 0.7002], ["O", 0.8641, 0.6911, 0.6108], ["N", 0.8409, 0.6829, 0.9608], ["Dy", 0.9424, 0.0961, 0.6428], ["N", 0.8082, 0.1382, 0.7839], ["O", 0.8168, 0.1619, 0.6123], ["O", 0.7123, 0.9385, 0.836], ["Dy", 0.6213, 0.059, 0.813], ["Dy", 0.2895, 0.7011, 0.772], ["Dy", 0.8269, 0.8113, 0.6972], ["N", 0.48, 0.1758, 0.7895], ["O", 0.9232, 0.3806, 0.7341], ["N", 0.3925, 0.2329, 0.6833], ["Dy", 0.9967, 0.571, 0.8081]]}, "definitions": "The barrier for holes is the channel's valence edge less the insulator's, and that for electrons is the insulator's conduction edge less the channel's. By our own rule, the glass's valence edge passes over one filled level for every 20 anions, which in oxides usually puts it 0.2 to 0.7 eV under the highest, and with nitrogen can put it further. Its conduction edge passes over up to as many empty levels that are spread over fewer than ten atoms.", "run_times": ["r²SCAN and HSE06 on the channel's crystal in our DFT code (8 atoms): 8 s on 16 vCPUs (Intel Xeon).", "melt, quench and vibrations of the glass with PET-MAD, 6 runs (99 atoms): 1,450 to 2,124 s each on 4 vCPUs (AMD EPYC).", "r²SCAN relaxation of the glass in our DFT code, 6 runs (99 atoms): 302 to 860 s each on 16 vCPUs (Intel Xeon).", "levels of the glass in our DFT code, once with HSE06 and twice with dielectric-dependent PBE0, 6 runs (99 atoms): 347 to 723 s each on 16 vCPUs (Intel Xeon).", "melt and quench of the insulator on the channel with PET-MAD, 10 runs (273 atoms): 664 to 1,235 s each on 16 vCPUs (AMD EPYC, Intel Xeon).", "r²SCAN relaxation of the stack in our DFT code, 10 runs (369 atoms): 326 to 943 s each on 16 vCPUs (Intel Xeon)."]}